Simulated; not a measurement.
{"formula": "NdCuS2", "space_group": "P2_1/c", "property": "point defect", "of": {"defect": "Cl on S's site", "site": ["S", "4e", 0.0861, 0.7256, 0.4983]}, "method": {"name": "HSE06 supercell at one k-point, with the atoms held where r²SCAN left them after a search in PBEsol, and corrected for its size", "program": "VASP 6.6.1, with our DFT code for the band gap and the permittivities, and pydefect 0.10.1 for the correction"}, "notes": ["Charges from +1 to −1 were calculated, in a supercell of 48 atoms whose images lie 9.7 Å apart. There, at one mean-value k-point, away from Γ, VASP relaxed eleven defect structures with PBEsol, and then, with r²SCAN, the best at each charge that the defect held. A relaxation stops, often at its first step in the second functional, once it is predicted to gain under 4 meV more in the first or 8 meV in the second, and that gain is counted. One that runs out of steps may have up to 50 meV left. The size correction (after Kumagai and Oba) uses a static permittivity of 16.0 to 19.3 by axis. Of two sites it is on the one that is lowest at a charge of +1, by 0.05 eV in PBEsol. Its other charges were started only there, and on another site its levels may differ.", "Only the nearest neighbours are listed, so longer bonds may be left out.", "A shallow level's depth isn't the hybrid's own, since the model takes its mass and permittivity from the study in r²SCAN.", "The remaining notes are on the crystal's structure and ground state.", "Nd is calculated as trivalent, with its 4f electrons held in the core, so their moment and levels are left out. Its PAW file is pslibrary's, regenerated with an added f projector that was set by agreement with VASP.", "r²SCAN puts Cu's and Ag's filled d levels too high, so such a compound's gap is typically 0.6 to 1.1 eV too narrow, and can close."], "caution": "Some of these results are doubtful; see the notes after them.", "values": {"host_band_gap_eV": 2.07, "stable_charges": [1, 0], "transition_levels": [{"charges": "+1/0", "above_valence_band_eV": 2.05, "below_conduction_band_eV": 0.02, "kind": "shallow donor"}]}, "structure": {"cell": {"a": 6.522, "b": 7.19, "c": 6.863, "beta": 97.74}, "sites": [["Nd", "4e", 0.191, 0.0514, 0.3013], ["Cu", "4e", 0.4232, 0.6594, 0.4465], ["S", "4e", 0.0861, 0.7256, 0.4983], ["S", "4e", 0.4128, 0.1154, 0.7239]], "relaxed_in": "r²SCAN", "starting_structure": "a measured one from the Crystallography Open Database"}, "ground_state": {"method": "r²SCAN", "program": "our DFT code", "energy_above_hull_meV_per_atom": 0, "magnetic_order_without_4f_moments": "none"}, "notes_on_the_results": {"notes": ["VASP then ran HSE06 on two of the defect's structures and on the perfect cell, with the atoms held. Those are the states that were stable in r²SCAN or might become so, and the hybrid hasn't tested any other charge. The valence-band top is the perfect cell's highest level, moved by r²SCAN's step from its k-point to the true top, and the gap of 2.1 eV is HSE06's by our DFT code. The 4f electrons of Nd are held in the core, so any band edge, level or trapping that they would bring is left out.", "As the Fermi level rises through the gap, the defect's charge goes from +1 to 0. (+1/0) is shallow: no deeper state of its electron was found, and a hydrogen-like model with a calculated band mass of 0.45 free-electron masses binds it by roughly 0.019 eV. No negative state was found to be stable in the gap.", "Counting from the valence-band top, the study from r²SCAN's energies, in the same gap, has (+1/0) shallow, about 0.019 eV from the conduction-band bottom by a hydrogen-like model.", "At a charge of +1, it has 1 Cu at 2.61 Å and 4 Nd at 2.91 to 3.01 Å, where S had 1 Cu at 2.32 Å and 4 Nd at 2.83 to 2.90 Å.", "In HSE06 some of the charge is in a band at a charge of 0, so that state is left out.", "At a charge of −1 the extra electrons spread widely from each of the search's usual starting structures that settled in PBEsol, whose conduction band lies too low. So four distorted starting structures were relaxed again at a k-point where that band lies 0.23 eV higher. None gave a settled structure with those electrons localised in the gap. A DX centre isn't ruled out.", "These further numbers aren't settled. A state at a charge of 0 isn't counted, since some of the charge is in a band. If it is counted, then by HSE06's own states, at +1 and 0, (+1/0) lies 0.04 eV inside the conduction band. The energy of so spread an electron depends on the cell. At its one k-point, the perfect crystal's lowest empty level lies 0.33 eV above the conduction-band bottom, and the electron gains up to 0.14 eV by exchange with itself.", "The remaining notes are on the crystal's structure and ground state.", "Learned potentials relaxed some other structures of this formula and put them higher, and DFT didn't calculate them, so one may still be lower."], "on_the_method": {"known_error": "Twenty donors' levels were 0.13 eV from measured ones on average, but the eight deeper than 0.1 eV were 0.3 off and the worst 1.2."}}, "run_times": {"this_property": ["Our DFT code, r²SCAN single point (16 atoms, 36 k-points): 8 s on 4 vCPUs (AMD EPYC 9R45).", "Our DFT code, HSE06 single point with band energies (16 atoms, 54 k-points, bands at 1 k-point): 3.1 min on 16 vCPUs (AMD EPYC).", "Our DFT code, r²SCAN single point with band energies (16 atoms, 60 k-points, bands at 4 k-points): 22 s on 4 vCPUs (AMD EPYC).", "Our DFT code, r²SCAN DFPT Γ-point phonons, permittivity and Born charges with their ground state (16 atoms, 90 k-points, 384-point k-mesh for the field's response in a reduced basis): 13 min on 16 vCPUs (AMD EPYC).", "pydefect, finite-size charge corrections, 11 runs: 2 to 3 s each on 4 vCPUs (AMD EPYC), summing to 30 s.", "Its runs, timed or not, include those on the perfect crystal, and the semilocal search for the defect's structures."]}}